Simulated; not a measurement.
{"formula": "LaAsS3", "space_group": "P2_1/m", "property": "refractive index and optical absorption", "method": {"name": "r²SCAN by independent particles, moved to HSE06's gap, without excitons, local fields, phonons or spin–orbit coupling", "program": "dft", "known_error": "In our tests on 54 crystals with direct gaps over 1.2 eV, it missed the refractive index measured below the gap by 3% on average, while Abbe numbers were about a quarter too high, and absorption near the edge was often only half the measured."}, "notes": ["Local fields, which are strong in a molecule or a molecular ion, would lower the index most along its bonds, and can halve the birefringence. r²SCAN misplaces the f levels of La, so the transitions from or to them are unreliable.", "The onsets share the error of HSE06's gap. In our tests on 150 semiconductors to which it gave 1 to 4 eV, HSE06 missed the measured gap by 0.3 eV on average, and was up to about 1 eV too narrow in ionic ones.", "Coordinates of k are in the reciprocal axes of the conventional cell.", "The remaining notes are on the crystal's structure and ground state.", "The gap in r²SCAN is typically 20 to 30% too narrow, by our tests."], "caution": "The crystal's structure or ground state is in some doubt; see the notes after the results.", "values": {"refractive_index_at_long_wavelengths": 2.73, "electronic_permittivity": 7.47, "refractive_index_at_589_nm": 2.97, "refractive_index_at_589_nm_by_polarisation": {"at 3° from c": 2.78, "along b": 3.01, "nearly perpendicular to the bc plane": 3.11}, "birefringence_at_long_wavelengths": 0.252, "birefringence_at_589_nm": 0.328, "abbe_number": null, "onset_of_direct_absorption_at_1_per_μm_eV": 2.78, "onset_above_band_gap_eV": 0.44, "onset_of_direct_absorption_at_10_per_μm_eV": 3.04, "direct_absorption_at_589_nm_per_μm": 0, "efficiency_of_an_ideal_solar_cell_0.5_μm_thick_by_direct_absorption_percent": 7.2}, "structure": {"cell": {"a": 5.384, "b": 6.45, "c": 6.871, "beta": 105.19}, "sites": [["La", "2e", 0.188, 0.25, 0.2894], ["As", "2e", 0.4241, 0.25, 0.8725], ["S", "2e", 0.8405, 0.25, 0.8747], ["S", "4f", 0.2978, 0.5157, 0.662]], "relaxed_in": "r²SCAN", "starting_structure": "a guess, made by putting other elements into another crystal's structure, and relaxing or resizing it with learned potentials"}, "ground_state": {"method": "r²SCAN", "program": "dft", "energy_above_hull_meV_per_atom": 7, "magnetic_order": "none"}, "notes_on_the_results": {"notes": ["Every transition is moved up by 0.52 eV, which makes the least direct gap 2.34 eV, as in HSE06. That is also its band gap.", "The transition across r²SCAN's least direct gap, at the zone-boundary point k = (0.5, 0, 0), is forbidden or nearly so: its Kane energy 2|p|²/m is under 0.01 eV. The first transition at that point whose mean Kane energy is 1 eV or more lies 0.66 eV higher.", "Direct absorption that is under 1 per μm, but can still matter in a thick piece, begins at the least direct gap of 2.34 eV.", "Some polarisation reaches 1 per μm at 2.69 eV, and at 2.83 eV all of them do, a spread of 0.14 eV. The first polarisation lies along b and the last at 6° from c, 90° apart.", "Up to 9 eV, the mean ε₂, smoothed by 0.1 eV, has a peak of 12 at 6.2 eV.", "The mean index rises by 0.2491 from 656 to 486 nm, for an Abbe number of 7.9, which doesn't count, since the crystal absorbs at or near those wavelengths.", "Sunlight (AM1.5G) offers 8.4 mA/cm² above the band gap of 2.34 eV, of which a film 500 nm thick on a mirror, with no reflection at its front, absorbs 3.9. With only the radiative loss of a perfect absorber with that gap, a film's efficiency would be 7.2%.", "The remaining notes are on the crystal's structure and ground state.", "Learned potentials relaxed some other structures of this formula and put them higher, and DFT didn't calculate them, so one may still be lower."]}, "run_times": {"this_property": ["HSE06 single point with band energies (10 atoms, 40 k-points, bands at 7 k-points): 13 s on 16 vCPUs (AMD EPYC).", "r²SCAN single point with independent-particle optics (10 atoms, 72 k-points, 36-point k-mesh for the optics, 112 bands, k·p interpolation between the k-points): 61 s on 4 vCPUs (AMD EPYC).", "r²SCAN single point with independent-particle optics (10 atoms, 72 k-points, 1 k-point for the optics, 42 empty bands): 20 s on 4 vCPUs (AMD EPYC).", "Together these used 8.9 vCPU-minutes."]}}